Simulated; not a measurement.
{"formula": "CdOsBr6", "space_group": "C2/m", "property": "relaxed structure and formation energy", "method": {"name": "r²SCAN+rVV10", "program": "dft", "known_error": "On layered crystals in our tests, it missed measured formation enthalpies by 0.08 eV per atom and volumes by 1.9% on average. Its competing phases and elements may have used any of our builds. Put on one zero, their energies agreed within 0.13 meV per atom in nine of ten, but about one magnetic run in fifty ended in another state."}, "notes": ["A learned potential took the relaxation's first steps, and DFT finished it. No distortion of lower symmetry was looked for, except any that an order of spins or orbitals brings, so the crystal may be unstable against one.", "The values with spin–orbit coupling rest on a further run, with no atom moved and the spins started along c. All the others leave it out.", "The hull is built from a list of measured and predicted phases of these elements, in the same method. Most of those were relaxed by a learned potential and then loosely by DFT, which in a few left the potential's cell as it was.", "In our tests the cohesive energies of 22 transition metals missed by 0.4 eV per atom on average, and a compound carries its elements' errors in proportion.", "A label such as Br1 counts that element's sites, in the structure's order.", "The formation energy is relative to hcp Cd, hcp Os and solid Br₂.", "Our list of phases has no other structure of this formula, so none was compared.", "Its gap is called direct or indirect in the zone of the magnetic cell, which is twice as large as the crystal's primitive cell and folds its bands.", "Without a U, the gap in r²SCAN+rVV10 of a compound with moments on an open d shell can be several times too narrow.", "With spin–orbit coupling a gap in r²SCAN+rVV10 is usually too narrow, so it needn't be nearer the real one than the gap without.", "The magnetic orders were compared without spin–orbit coupling, which is strong on Os, and can change which is lowest.", "r²SCAN+rVV10 can choose the wrong magnetic order, or give one to a crystal that really has none."], "caution": "Some of these results are doubtful; see the notes after them.", "values": {"formation_energy_eV_per_atom": -0.483, "energy_above_hull_meV_per_atom": 47, "cohesive_energy_eV_per_atom": 2.83, "band_gap_eV": 0.73, "gap_is_direct": true, "least_direct_gap_eV": 0.73, "density_g_per_cm3": 5.64, "volume_Å3_per_atom": 28.77, "magnetic_order": "antiferromagnetic", "kind_of_order_is_decided_in_this_method": true, "net_moment_μB_per_formula_unit": 0.0, "formation_energy_with_spin_orbit_eV_per_atom": -0.481, "band_gap_with_spin_orbit_eV": 0.54, "dimensions_of_bonding": 2, "is_polar": false, "nearest_neighbours_Å": {"Os–Br": 2.44, "Cd–Br": 2.69}, "neighbours": {"Cd": "6 Br (4 at 2.69 and 2 at 3.00 Å) [CdBr₆ octahedron, uneven bonds, angles 82 to 98°]", "Os": "6 Br (2 at 2.44 and 4 at 2.51 Å) [OsBr₆ octahedron]", "Br1": "1 Os at 2.44 Å and 1 Cd at 3.00 Å (Os–Br–Cd 179°)", "Br2": "1 Os at 2.51 Å and 1 Cd at 2.69 Å (Os–Br–Cd 94°)"}, "shortest_distances_of_other_pairs_Å": {"Cd–Os": 3.81}, "lowest_mixture_of_other_formulas": [{"formula": "OsBr4", "space_group": "Cmmm", "share_of_atoms": 0.625, "formation_energy_eV_per_atom": -0.218, "structure_is_by_analogy": true}, {"formula": "CdBr2", "space_group": "P6_3mc", "share_of_atoms": 0.375, "formation_energy_eV_per_atom": -1.048, "structure_is_from": "the Materials Project"}], "energy_above_that_mixture_meV_per_atom": 47}, "structure": {"cell": {"a": 6.686, "b": 11.091, "c": 6.605, "beta": 109.97}, "sites": [["Cd", "2a", 0, 0, 0], ["Os", "2d", 0, 0.5, 0.5], ["Br", "4i", 0.2722, 0, 0.7202], ["Br", "8j", 0.2291, 0.3409, 0.7379]], "relaxed_in": "r²SCAN+rVV10", "before_relaxation": {"source": "a calculated one from the Alexandria database", "space_group": "C2/m", "cell": {"a": 6.986, "b": 12.098, "c": 6.953, "beta": 112.12}, "sites": [["Cd", "2a", 0, 0, 0], ["Os", "2d", 0, 0.5, 0.5], ["Br", "4i", 0.2864, 0, 0.7102], ["Br", "8j", 0.2314, 0.3546, 0.7344]]}}, "notes_on_the_results": {"notes": ["Through its 6 Br, Cd shares edges with 2 Os, and corners with 2 Os. Through its 6 Br, Os shares edges with 2 Cd, and corners with 2 Cd.", "The strongest bonds, judged by their lengths, form layers, and the shortest contact between those is Br–Br at 3.80 Å.", "By the formula's charges, its Os has four 5d electrons, and in an octahedron spin–orbit coupling usually leaves such an ion with no moment (J = 0). So the real crystal may well have no moments on Os, and no order of them. In our tests K₂OsBr₆ and Ba₂YIrO₆ kept their moments even with the coupling, though both are really non-magnetic (Warzanowski et al., doi:10.1103/PhysRevB.108.125120, 2023; and Hammerath et al., arXiv:1707.06027, 2017)."]}, "run_times": {"relaxation_and_ground_state": ["The learned potential PET-MAD, first guess at the structure, which DFT may not use (8 atoms): 10 s on 4 vCPUs (Intel Xeon).", "r²SCAN+rVV10 single point, 6 runs (8 atoms): from 8 s (60 k-points, light settings) to 32 s (80 k-points, spin-polarised, light settings) on 4 vCPUs (Intel Xeon), summing to 1.8 min.", "r²SCAN+rVV10 single point, 10 runs (spin-polarised): from 5 s (16 atoms, 50 k-points, light settings) to 16 s (16 atoms, 40 k-points, light settings) on 16 vCPUs, summing to 86 s.", "r²SCAN+rVV10 relaxation, 4 runs (spin-polarised): from 9 s (8 atoms, 192 k-points, 2 steps) to 26 s (16 atoms, 96 k-points, 5 steps) on 16 vCPUs, summing to 62 s.", "r²SCAN+rVV10 single point with band energies, 3 runs (16 atoms, spin-polarised): from 9 s (32 k-points, bands at 13 k-points) to 52 s (96 k-points, bands at 181 k-points) on 16 vCPUs (Intel Xeon), summing to 83 s.", "r²SCAN+rVV10+SOC single point with band energies, 2 runs (16 atoms, 32 k-points): 62 s (with a search for the band edges over many further k-points) and 77 s (bands at 13 k-points) on 16 vCPUs (Intel Xeon).", "Together these used 1.8 vCPU-hours."]}}